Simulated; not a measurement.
{"formula": "SrPd2F8", "space_group": "C2/m", "property": "band gap and magnetic moments under pressure", "method": {"name": "r²SCAN, from cells of slightly less and more volume with the shape and atoms relaxed, at 0 K", "program": "dft", "known_error": "In our tests of r²SCAN on nine mostly stiff crystals without moments, the gap's dE/d ln V was on average 1.0 eV from the measured one and its dE/dP 7 meV per GPa, though a soft crystal's error per GPa can be many times that, and those tests say nothing of a magnet's slopes."}, "notes": ["The remaining notes are on the crystal's structure and ground state.", "r²SCAN can choose the wrong magnetic order, or give one to a crystal that really has none."], "caution": "Some of these results are doubtful; see the notes after them.", "values": {"gap_slope_with_pressure_meV_per_GPa": -23.3, "gap_slope_with_log_volume_eV": 0.55, "least_direct_gap_slope_with_log_volume_eV": null, "log_moment_slope_with_log_volume": 0.29, "hydrostatic_bulk_modulus_GPa": 23.6}, "structure": {"cell": {"a": 9.781, "b": 7.66, "c": 4.47, "beta": 97.59}, "sites": [["Sr", "2a", 0, 0, 0], ["Pd", "4i", 0.3818, 0, 0.7285], ["F", "4i", 0.1836, 0, 0.696], ["F", "4i", 0.4097, 0, 0.2351], ["F", "8j", 0.1159, 0.2487, 0.2634]], "relaxed_in": "r²SCAN", "starting_structure": "a calculated one from the Alexandria database"}, "ground_state": {"method": "r²SCAN", "program": "dft", "energy_above_hull_meV_per_atom": 89, "band_gap_eV": 1.47, "magnetic_order": "antiferromagnetic"}, "notes_on_the_results": {"notes": ["With 2% less and more volume (steps of 0.02 in ln V), and the shape and atoms relaxed, in the same magnetic order, the pressure changes by +0.49 and −0.45 GPa, which is a bulk modulus of 23.6 GPa. Each 1% of volume changes a by 0.82%, b by −0.21% and c by 0.20%, and the angles too.", "The r²SCAN gap changes by −14 meV when squeezed and by +8 meV when stretched, so dE/d ln V is 0.55 eV and dE/dP is −23.3 meV per GPa. The two sides differ, so that slope is rough.", "The least direct gap changes by −9 meV when squeezed and by +1 meV when stretched. Those make no single slope. The squeezed side alone gives a dE/d ln V of 0.47 eV and the stretched side 0.03, and neither counts as a result.", "The integral of the spin density's size, which is 0.14 μB per atom, changes by −0.54% when squeezed and by +0.64% when stretched, so d ln m/d ln V is 0.29.", "A slope of under 1 eV in the volume is within the method's error, so even its sign is unsure.", "The remaining notes are on the crystal's structure and ground state.", "Without a U, the gap in r²SCAN of a compound with moments on an open d shell can be several times too narrow."]}, "run_times": {"this_property": ["r²SCAN relaxation in a fixed cell, 11 runs (22 atoms, 120 k-points, spin-polarised): from 30 s (1 step) to 59 s (4 steps) on 16 vCPUs, summing to 8.4 min.", "r²SCAN single point with band energies, 3 runs (22 atoms, 120 k-points, bands at 80 k-points, spin-polarised): 31 to 38 s each on 16 vCPUs (AMD EPYC), summing to 1.8 min.", "Together these used 2.7 vCPU-hours."]}}